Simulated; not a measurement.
{"formula": "LaMnIrSi2", "space_group": "I-4m2", "property": "altermagnetism and spin splitting", "method": {"name": "r²SCAN", "program": "dft", "known_error": "Its classing of a given order agreed with a second analysis for all 137 antiferromagnets in our tests, so it is as sure as the calculated order and structure."}, "notes": ["These values belong to the calculated collinear order, which may well not be the real one, and another order would have others.", "In the calculated order, spins are opposed in half of the Mn–Mn pairs at 4.09 Å and in all at 5.78 Å. The real crystal's pattern can be another.", "The values leave out spin–orbit coupling.", "The remaining notes are on the crystal's structure and ground state.", "r²SCAN can give a metal moments that are too large, or that the real one lacks, and can choose the wrong order."], "values": {"is_altermagnet": false, "largest_spin_moment_within_a_sphere_μB": 3.31}, "structure": {"cell": {"a": 4.09, "c": 10.578}, "sites": [["La", "2a", 0, 0, 0], ["Mn", "2c", 0, 0.5, 0.25], ["Ir", "2d", 0, 0.5, 0.75], ["Si", "4e", 0, 0, 0.3779]], "relaxed_in": "r²SCAN", "starting_structure": "a calculated one from the Open Quantum Materials Database"}, "ground_state": {"method": "r²SCAN", "program": "dft", "energy_above_hull_meV_per_atom": 0, "magnetic_order": "antiferromagnetic"}, "notes_on_the_results": {"notes": ["It isn't an altermagnet, since a translation takes one spin's atoms to the other's, which makes the two spins' bands the same at every k-point. None of the orders that were searched is one."]}}